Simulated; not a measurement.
{"material": "amorphous SiO₂/largely crystalline HfO₂ with an oxide layer of 75% Th and 25% Sr", "family": "dipole layers between amorphous silica and largely crystalline hafnia", "design": {"dopant": "Sr", "codopant": "Th", "share": 75}, "added_cations_1e14_per_cm2": {"Sr": 1.81, "Th": 5.44}, "method": "Learned potentials made this structure. NEP89 quenched the two films, and PET-MAD relaxed them, and then, with every mass set to 25 u, melted the middle of the stack at 5000 K, held it at 3200 K for 4.5 ps, cooled it to 1400 K in 9 ps and then to 100 K, and relaxed it. r²SCAN at 500 eV (PAW, Γ point, dipole correction) then relaxed it for up to 12 steps, towards 0.12 eV/Å. Atoms tagged 0 stayed where the potentials put them, and those tagged 2 moved as one body. The undoped stacks' and crystalline oxides' values were calculated beforehand in the DFT code, with the same PAW files. A threshold shift is the vacuum step of a blank, which is the same stack with a layer of HfO₂, less this stack's.", "check_against_measurements": "This method missed its check: for six elements, differences between mean shifts were 0.32 V off, where 0.25 was allowed and predicting no change gives 0.44. That supports a large change's direction, and not its size. The other quantities are unchecked. Measured with Sr alone, in other stacks: the most negative of five caps of unknown dose (Kirsch et al., Applied Physics Letters, 2008), whose shifts were 0.25 to 0.6 V in size (Sivasubramani et al., VLSI Symposium 2007). No measured shift was compared for Th.", "limits": "There is no silicon channel, gate metal or fixed charge, and the layer was put at the interface by hand. The potentials have no explicit long-range electrostatics. PET-MAD's energies favour large dipoles more than r²SCAN's do, so it probably exaggerates differences between layers. The slab's free faces can set its gap. The melt's height is fixed by an assumed volume for each oxide, which the added thickness mostly repeats.", "note": "This is one small glass. Its step scatters from glass to glass by 0.6 to 1.2 V, depending on the layer, so only the mean of many is a prediction. A state's shares are as the DFT code divides it among the atoms, and another division would give other shares.", "zero_of_the_shifts": "The blank only adds HfO₂ to HfO₂, which should shift nothing, yet its vacuum step lies 0.26 ± 0.05 V from that of the stack with no layer, for an unknown cause. So the zero of these shifts is unsure by about that much, and those from the blank were mostly more negative than the measured ones.", "threshold_shift_of_all_cells_V": {"mean": -0.555, "standard_error": 0.072, "cells": 128, "mean_from_the_stack_with_no_layer": -0.291}, "r2SCAN": {"vacuum_step_hafnia_less_silica_eV": -1.45, "slab_gap_eV": 3.835, "highest_filled_state_shares": {"Si": 0.04, "O": 0.94, "Hf": 0.0, "Sr": 0.01, "Th": 0.0}, "lowest_empty_state_shares": {"Si": 0.0, "O": 0.39, "Hf": 0.61, "Sr": 0.0, "Th": 0.0}, "threshold_shift_V": -0.952, "largest_force_left_eV_per_angstrom": 0.205, "dopants": {"Sr": {"effective_coordination_number": 5.42, "oxygen_bond_angstrom": 2.514, "share_of_its_oxygens_on_Si": 0.62, "share_of_its_oxygens_on_Hf": 0.31}, "Th": {"effective_coordination_number": 5.44, "oxygen_bond_angstrom": 2.316, "share_of_its_oxygens_on_Si": 0.38, "share_of_its_oxygens_on_Hf": 0.55}}, "Si_O_Si_bridges": 42, "oxygens_on_one_Si": 12, "O_O_bonds": 0}, "structure_from_the_learned_potentials": {"cell_angstrom": [10.5, 10.5, 29.0], "elements": "Si O O O O O Si Si Si O O Si O O O O Si O Si O O Si Si O O O Si O O Si O O Si Si O Si O Si O O Si Si Si O O O O O Si O O O O O O O O O Si O O O Si O Si O Si O O O Si O Hf Hf Hf O O O O O O O O O O O O Hf Hf Hf O O Hf Hf Hf O Hf Hf O Hf Hf O O O O O Hf O O O Hf Hf O Hf O O O Hf O Hf O O O O O O O O Hf O O O O O O Hf Hf Hf O Hf O O O O O O O O Sr O O Th O O Th O O Th O O Th Sr Th O O Th", "tags": "1110001011101001010110000001010001111000110010010101001010110110100101012222112221122111111211222121212111221111211122122111122222122121222111221111111111111111111111", "positions_angstrom": [[9.65, 4.625, 12.648], [8.787, 5.353, 9.73], [4.408, 10.247, 9.684], [1.648, 9.165, 5.433], [3.771, 7.743, 5.055], [7.476, 1.032, 5.696], [2.532, 1.322, 15.294], [8.667, 5.42, 8.109], [7.462, 5.21, 10.709], [1.063, 1.776, 14.803], [6.603, 3.962, 10.236], [5.131, 8.196, 5.842], [1.836, 7.422, 13.126], [7.151, 5.95, 7.989], [3.136, 3.356, 6.999], [0.012, 8.49, 11.433], [9.757, 3.975, 6.087], [8.093, 4.833, 12.184], [4.71, 3.02, 6.971], [4.514, 2.562, 11.125], [1.812, 4.172, 9.327], [0.182, 9.459, 6.049], [2.316, 7.725, 5.752], [6.136, 0.165, 7.718], [9.752, 8.157, 5.712], [8.655, 4.036, 7.276], [6.038, 0.501, 6.159], [2.333, 9.756, 11.11], [9.465, 2.635, 5.282], [1.478, 4.699, 10.846], [4.958, 1.707, 6.033], [1.26, 6.576, 5.332], [10.224, 6.617, 5.897], [3.714, 9.078, 10.555], [9.508, 9.546, 19.343], [5.644, 2.658, 10.05], [2.19, 5.303, 15.638], [5.891, 5.716, 7.001], [1.317, 1.88, 8.3], [0.708, 3.971, 6.804], [6.003, 10.441, 9.314], [4.437, 3.125, 16.693], [0.189, 0.71, 8.459], [9.818, 6.382, 7.468], [7.909, 7.118, 18.146], [0.458, 9.828, 7.625], [9.933, 0.17, 5.333], [6.564, 1.278, 10.027], [9.016, 1.282, 6.05], [0.123, 3.968, 11.498], [6.062, 6.858, 5.826], [0.105, 0.282, 10.005], [9.345, 1.273, 7.67], [4.539, 5.926, 7.892], [3.474, 7.73, 9.682], [2.402, 7.455, 7.362], [10.063, 6.226, 12.867], [9.585, 5.311, 5.159], [0.676, 9.952, 11.286], [2.572, 4.489, 12.031], [4.741, 8.423, 7.413], [4.777, 8.526, 11.68], [0.658, 7.143, 12.045], [5.104, 2.772, 8.515], [6.374, 8.147, 11.272], [5.697, 9.625, 5.336], [1.774, 3.389, 7.869], [1.158, 6.286, 10.761], [5.662, 4.224, 6.401], [3.49, 0.688, 14.186], [3.788, 7.325, 8.169], [6.708, 9.11, 9.972], [4.48, 4.55, 23.505], [7.98, 9.802, 23.523], [6.23, 1.885, 22.408], [7.98, 0.77, 22.131], [2.743, 7.602, 20.174], [6.244, 7.364, 20.41], [6.232, 8.508, 23.892], [4.481, 3.297, 21.92], [7.984, 8.552, 21.938], [8.505, 4.726, 18.758], [9.85, 2.462, 20.156], [6.228, 5.697, 23.938], [6.227, 0.451, 23.944], [2.986, 2.784, 15.974], [6.112, 2.088, 20.306], [9.752, 6.188, 18.134], [4.667, 8.508, 19.684], [2.884, 0.556, 18.469], [5.606, 0.423, 16.736], [4.48, 0.769, 22.123], [6.533, 5.517, 17.987], [1.204, 3.362, 19.729], [4.48, 9.804, 23.52], [0.98, 0.771, 22.124], [0.98, 4.551, 23.51], [7.88, 3.106, 19.709], [4.483, 8.549, 21.936], [7.435, 3.078, 15.904], [7.979, 4.55, 23.508], [4.284, 2.225, 18.119], [2.73, 0.454, 23.941], [3.484, 8.953, 17.995], [9.3, 2.457, 16.696], [9.922, 5.996, 16.202], [2.732, 7.14, 22.417], [9.727, 3.258, 23.883], [10.15, 10.292, 16.593], [8.098, 1.203, 18.854], [4.462, 3.528, 19.855], [0.85, 8.515, 19.814], [9.733, 8.51, 23.894], [7.954, 8.326, 19.78], [6.124, 4.611, 19.783], [2.872, 4.682, 19.663], [7.981, 6.025, 22.125], [9.73, 1.888, 22.412], [1.195, 2.114, 18.1], [9.732, 7.141, 22.418], [2.732, 5.698, 23.938], [7.226, 5.11, 16.093], [1.252, 10.384, 19.305], [9.782, 7.154, 20.23], [4.443, 0.061, 19.621], [2.732, 3.258, 23.876], [0.976, 3.298, 21.926], [9.731, 0.453, 23.945], [2.73, 1.887, 22.406], [7.98, 3.298, 21.923], [7.732, 1.606, 14.581], [9.73, 5.698, 23.938], [0.982, 6.023, 22.124], [6.532, 9.444, 18.996], [0.981, 8.548, 21.936], [9.993, 0.795, 18.247], [0.98, 9.805, 23.519], [6.231, 7.14, 22.416], [6.229, 3.256, 23.877], [6.115, 0.856, 18.564], [0.718, 4.75, 18.277], [5.472, 6.294, 13.833], [4.482, 6.023, 22.119], [2.73, 8.51, 23.89], [6.58, 6.577, 10.812], [5.049, 6.933, 18.238], [6.488, 8.321, 15.62], [2.569, 0.22, 16.477], [2.673, 1.838, 12.155], [9.248, 8.722, 14.475], [4.525, 4.602, 17.386], [3.462, 5.916, 13.774], [3.33, 7.549, 15.605], [5.452, 2.95, 15.496], [2.952, 6.4, 17.707], [7.235, 8.378, 12.585], [9.695, 3.89, 14.073], [4.623, 9.389, 15.619], [0.432, 0.346, 12.58], [0.867, 7.538, 18.04], [7.652, 7.07, 14.375], [0.757, 8.018, 15.512], [9.482, 0.433, 14.501], [2.76, 2.107, 20.253], [6.749, 2.999, 17.82], [0.532, 3.803, 16.03]]}, "structure_after_r2SCAN": {"cell_angstrom": [10.5, 10.5, 29.0], "elements": "Si O O O O O Si Si Si O O Si O O O O Si O Si O O Si Si O O O Si O O Si O O Si Si O Si O Si O O Si Si Si O O O O O Si O O O O O O O O O Si O O O Si O Si O Si O O O Si O Hf Hf Hf O O O O O O O O O O O O Hf Hf Hf O O Hf Hf Hf O Hf Hf O Hf Hf O O O O O Hf O O O Hf Hf O Hf O O O Hf O Hf O O O O O O O O Hf O O O O O O Hf Hf Hf O Hf O O O O O O O O Sr O O Th O O Th O O Th O O Th Sr Th O O Th", "tags": "1110001011101001010110000001010001111000110010010101001010110110100101012222112221122111111211222121212111221111211122122111122222122121222111221111111111111111111111", "positions_angstrom": [[9.755, 4.677, 12.584], [8.869, 5.401, 9.714], [4.487, 10.298, 9.731], [1.648, 9.165, 5.433], [3.771, 7.743, 5.055], [7.476, 1.032, 5.696], [3.13, 1.558, 14.879], [8.667, 5.42, 8.109], [7.556, 5.263, 10.694], [1.683, 2.116, 14.38], [6.691, 4.063, 10.12], [5.131, 8.196, 5.842], [2.004, 7.479, 12.925], [7.151, 5.95, 7.989], [3.136, 3.356, 6.999], [0.064, 8.537, 11.376], [9.757, 3.975, 6.087], [8.199, 4.814, 12.134], [4.71, 3.02, 6.971], [4.697, 2.712, 11.154], [1.869, 4.177, 9.299], [0.182, 9.459, 6.049], [2.316, 7.725, 5.752], [6.136, 0.165, 7.718], [9.752, 8.157, 5.712], [8.655, 4.036, 7.276], [6.038, 0.501, 6.159], [2.399, 9.747, 11.019], [9.465, 2.635, 5.282], [1.578, 4.788, 10.787], [4.958, 1.707, 6.033], [1.26, 6.576, 5.332], [10.224, 6.617, 5.897], [3.801, 9.088, 10.544], [10.308, 9.954, 19.221], [5.75, 2.737, 10.015], [2.957, 5.436, 15.358], [5.891, 5.716, 7.001], [1.317, 1.88, 8.3], [0.708, 3.971, 6.804], [6.07, 10.501, 9.316], [5.111, 3.443, 16.331], [0.189, 0.71, 8.459], [9.818, 6.382, 7.468], [8.691, 7.48, 17.778], [0.458, 9.828, 7.625], [9.933, 0.17, 5.333], [6.655, 1.346, 9.987], [9.016, 1.282, 6.05], [0.27, 4.005, 11.494], [6.062, 6.858, 5.826], [0.109, 0.302, 9.998], [9.345, 1.273, 7.67], [4.539, 5.926, 7.892], [3.547, 7.734, 9.69], [2.402, 7.455, 7.362], [10.163, 6.281, 12.753], [9.585, 5.311, 5.159], [0.768, 9.975, 11.231], [2.738, 4.653, 11.894], [4.741, 8.423, 7.413], [4.857, 8.504, 11.68], [0.772, 7.196, 11.933], [5.104, 2.772, 8.515], [6.507, 8.245, 11.279], [5.697, 9.625, 5.336], [1.774, 3.389, 7.869], [1.171, 6.342, 10.613], [5.662, 4.224, 6.401], [4.031, 0.931, 13.72], [3.788, 7.325, 8.169], [6.768, 9.156, 9.935], [5.244, 4.871, 23.108], [8.744, 10.124, 23.126], [6.994, 2.207, 22.011], [8.744, 1.092, 21.734], [3.498, 7.924, 19.805], [7.029, 7.701, 20.004], [6.996, 8.829, 23.495], [5.245, 3.618, 21.523], [8.748, 8.873, 21.541], [9.229, 5.006, 18.338], [10.606, 2.754, 19.759], [6.992, 6.018, 23.541], [6.991, 0.772, 23.547], [3.682, 2.922, 15.657], [6.83, 2.374, 19.902], [10.491, 6.479, 17.813], [5.398, 8.833, 19.269], [3.701, 0.808, 17.885], [5.721, 0.72, 16.533], [5.244, 1.091, 21.726], [7.256, 5.934, 17.695], [1.982, 3.652, 19.36], [5.243, 10.125, 23.123], [1.744, 1.092, 21.727], [1.744, 4.872, 23.113], [8.603, 3.388, 19.298], [5.246, 8.87, 21.54], [8.119, 3.409, 15.512], [8.742, 4.871, 23.112], [4.976, 2.611, 17.802], [3.494, 0.775, 23.544], [4.189, 9.218, 17.56], [10.006, 2.65, 16.345], [10.669, 6.222, 15.88], [3.496, 7.461, 22.02], [10.49, 3.579, 23.486], [10.768, 10.478, 16.423], [8.815, 1.466, 18.515], [5.185, 3.875, 19.466], [1.628, 8.865, 19.439], [10.497, 8.831, 23.497], [8.71, 8.718, 19.39], [6.912, 4.883, 19.407], [3.593, 5.025, 19.318], [8.744, 6.346, 21.728], [10.493, 2.21, 22.015], [1.927, 2.442, 17.697], [10.495, 7.462, 22.021], [3.496, 6.02, 23.541], [7.856, 5.493, 15.828], [2.099, 10.691, 18.857], [10.53, 7.478, 19.837], [5.146, 0.354, 19.221], [3.495, 3.579, 23.479], [1.739, 3.619, 21.529], [10.495, 0.774, 23.548], [3.494, 2.208, 22.01], [8.743, 3.619, 21.526], [8.086, 1.658, 14.574], [10.494, 6.019, 23.541], [1.746, 6.344, 21.727], [7.272, 9.768, 18.554], [1.744, 8.87, 21.539], [10.741, 1.116, 17.999], [1.744, 10.126, 23.122], [6.995, 7.462, 22.02], [6.993, 3.577, 23.48], [6.8, 1.18, 18.17], [1.466, 5.057, 17.931], [5.96, 6.555, 13.702], [5.245, 6.344, 21.722], [3.494, 8.832, 23.493], [6.746, 6.668, 10.859], [5.72, 7.236, 17.919], [7.011, 8.614, 15.534], [3.023, 0.352, 15.96], [2.729, 1.98, 11.875], [9.718, 8.964, 14.302], [5.232, 4.904, 17.08], [3.943, 6.207, 13.442], [3.815, 7.853, 15.165], [6.128, 3.386, 15.128], [3.638, 6.677, 17.333], [7.356, 8.678, 12.539], [9.781, 3.976, 14.035], [5.195, 9.645, 15.128], [0.671, 0.426, 12.491], [1.591, 7.847, 17.687], [8.131, 7.333, 14.25], [1.353, 8.433, 15.256], [9.955, 0.686, 14.459], [3.524, 2.449, 19.888], [7.482, 3.181, 17.415], [1.201, 4.045, 15.765]]}, "run_times": ["melt and quench of 2 cells with the learned potential PET-MAD, 64 runs (166 atoms): 2,112 to 5,669 s each on 4 vCPUs (AMD EPYC, Intel Xeon).", "r²SCAN relaxation, 128 runs (166 atoms): 172 to 1,540 s each on 16 vCPUs (AMD EPYC, Intel Xeon).", "HSE06 single point, 4 runs (166 atoms): 456 to 964 s each on 16 vCPUs (AMD EPYC, Intel Xeon)."]}